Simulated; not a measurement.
{"formula": "Ca13Ir2", "space_group": "P-1", "property": "plasma frequency and Fermi velocity", "method": {"name": "r²SCAN", "program": "The DFT code and BoltzTraP2 26.3.1", "known_error": "In our tests on 28 metals, its plasma frequencies missed the measured ones by 13% in the median and were mostly too high, most of all in the magnets Fe and FeSn, at 1.7 and 2.6 times the measured."}, "notes": ["BoltzTraP2 interpolated the bands from 12326 irreducible k-points. The sums over the Fermi surface are at 300 K, without spin–orbit coupling. The plasma frequency is Drude's, unscreened. All electrons are taken to have one mean free path λ, which isn't calculated. Correlations that make electrons heavier are left out."], "values": {"plasma_frequency_eV": 2.26, "rms_fermi_velocity_1e5_m_per_s": 3.11, "resistivity_times_mean_free_path_1e-16_ohm_m2": 32.7, "lowest_plasma_frequency_eV": 2.1, "highest_plasma_frequency_eV": 2.38, "resistivity_times_mean_free_path_along_best_axis_1e-16_ohm_m2": 30.5, "resistivity_times_mean_free_path_along_worst_axis_1e-16_ohm_m2": 35.9}, "structure": {"cell": {"a": 6.871, "b": 8.871, "c": 10.504, "alpha": 65.16, "beta": 83.82, "gamma": 82.57}, "sites": [["Ca", "1a", 0, 0, 0], ["Ca", "2i", 0.0824, 0.8507, 0.694], ["Ca", "2i", 0.1453, 0.697, 0.3824], ["Ca", "2i", 0.2309, 0.538, 0.0773], ["Ca", "2i", 0.305, 0.3803, 0.7688], ["Ca", "2i", 0.3782, 0.2287, 0.4678], ["Ca", "2i", 0.467, 0.0728, 0.1562], ["Ir", "2i", 0.1932, 0.115, 0.7319]], "relaxed_in": "r²SCAN", "starting_structure": "a calculated one from the Alexandria database"}, "ground_state": {"method": "r²SCAN", "program": "dft", "energy_above_hull_meV_per_atom": 17, "magnetic_order": "none"}, "notes_on_the_results": {"notes": ["The plasma frequency is 2.38 eV at 26° from the normal to the ac plane, 2.29 at 24° from a and 2.10 at 12° from c, with a root mean square of 2.26. On their own k-mesh, these sums have 0.77 states per eV and atom at the Fermi level.", "The resistivity times λ is 30.5 × 10⁻¹⁶ Ω m² at 12° from the normal to the ac plane, 32.3 at 11° from a and 35.9 at 14° from c, with a harmonic mean of 32.7."]}, "run_times": {"this_property": ["r²SCAN single point with band energies, 23 runs (15 atoms, 96 k-points): from 27 s (bands at 74 k-points) to 2.5 min (bands at 1,369 k-points) on 16 vCPUs, summing to 32 min.", "BoltzTraP2, band interpolation and Boltzmann transport, 4 runs (15 atoms): from 2 s (10 bands, 74 irreducible k-points) to 11 s (11 bands, 1,568 irreducible k-points) on 4 vCPUs (AMD EPYC), summing to 20 s.", "BoltzTraP2, band interpolation and Boltzmann transport, 2 runs (15 atoms, 11 bands): 48 s (4,537 irreducible k-points) and 6.9 min (12,326 irreducible k-points) on 32 vCPUs (AMD EPYC).", "Together these used 13 vCPU-hours."]}}